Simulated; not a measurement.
{"formula": "K2NaYBr6", "space_group": "P2_1/c", "property": "Bader charges", "method": {"name": "r²SCAN+rVV10, with Bader's analysis of the density", "program": "our DFT code", "known_error": "In our tests on over 100 crystals, our DFT code's and VASP's mean charges of an element differed by 0.01 e in the median, and by about 0.3 e at most, in perchlorates, where our DFT code's match a calculation with all the electrons."}, "notes": ["A Bader charge is not an oxidation state: in a salt it's usually smaller, and in an alloy it also counts how the atoms share the space.", "Our own script averages the atoms' charges, and gives any maximum of the density on a bond between two like atoms of a non-metal or metalloid to those atoms.", "The remaining notes are on the crystal's structure and ground state.", "The gap of a halide in r²SCAN+rVV10 is typically 25 to 35% too narrow, by our tests."], "caution": "The crystal's structure or ground state is in some doubt; see the notes after the results.", "structure": {"cell": {"a": 7.405, "b": 7.982, "c": 13.003, "beta": 123.81}, "sites": [["K", "4e", 0.2157, 0.0872, 0.7487], ["Na", "2a", 0, 0, 0], ["Y", "2d", 0.5, 0, 0.5], ["Br", "4e", 0.1374, 0.1851, 0.4467], ["Br", "4e", 0.268, 0.7006, 0.4458], ["Br", "4e", 0.3653, 0.0272, 0.2539]], "relaxed_in": "r²SCAN+rVV10", "starting_structure": "a calculated one from the Open Quantum Materials Database"}, "values": {"mean_charges_e": {"K": 0.86, "Na": 0.88, "Y": 2.1, "Br": -0.78}, "mean_basin_volumes_Å3": {"K": 21.9, "Na": 9.4, "Y": 14.6, "Br": 41.9}}, "ground_state": {"method": "r²SCAN+rVV10", "program": "our DFT code", "energy_above_hull_meV_per_atom": 7, "magnetic_order": "none"}, "notes_on_the_results": {"notes": ["The remaining notes are on the crystal's structure and ground state.", "Learned potentials relaxed some other structures of this formula and put them higher, and DFT didn't calculate them, so one may still be lower."]}, "run_times": {"this_property": ["Our DFT code, r²SCAN+rVV10 single point with Bader charges (20 atoms, 72 k-points): 16 s on 16 vCPUs (AMD EPYC)."]}}